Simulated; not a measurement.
{"formula": "C4H5ON2I", "space_group": "P-1", "property": "band gap", "method": {"name": "HSE06, without phonons or spin–orbit coupling, but for the values that name the coupling", "program": "dft", "known_error": "In our tests on crystals of molecules or rare-gas atoms, HSE06's gap was 2 to 4.6 eV narrower than our G₀W₀'s and 3.8 narrower than one measured band gap, though 0.3 above one edge of absorption."}, "notes": ["HSE06's band edges were sought on its k-mesh, at points where the ground state's bands lie at or near their edges, and where its own levels pointed to a narrower gap. So a place that symmetry doesn't fix is usually taken from those bands, and is only rough.", "The change that spin–orbit coupling makes to the gap is from HSE06 made self-consistent with it.", "Coordinates of k are in the reciprocal axes of the conventional cell."], "values": {"band_gap_eV": 4.58, "gap_type": "indirect", "valence_top_at": "Γ", "conduction_bottom_at": "zone-boundary point k = (−0.5, 0.5, 0.5)", "least_direct_gap_eV": 4.8, "least_direct_gap_at": "near k = (−0.03, 0.36, 0.09)", "band_gap_with_spin_orbit_eV": 4.57, "least_direct_gap_with_spin_orbit_eV": 4.78}, "structure": {"cell": {"a": 6.316, "b": 7.301, "c": 7.379, "alpha": 96.99, "beta": 98.24, "gamma": 113.7}, "sites": [["C", "2i", 0.0457, 0.1007, 0.2597], ["C", "2i", 0.1229, 0.0949, 0.78], ["C", "2i", 0.2517, 0.0942, 0.3602], ["C", "2i", 0.374, 0.1892, 0.8758], ["H", "2i", 0.3935, 0.1503, 1.0137], ["H", "2i", 0.4019, 0.7766, 0.5079], ["H", "2i", 0.4476, 0.3544, 0.8909], ["H", "2i", 0.4781, 0.1347, 0.7964], ["H", "2i", 0.5029, 0.3806, 0.3823], ["O", "2i", 0.0305, 0.2152, 0.7112], ["N", "2i", 0.2106, 0.9048, 0.3764], ["N", "2i", 0.461, 0.2554, 0.4398], ["I", "2i", 0.0069, 0.3573, 0.2084]], "relaxed_in": "r²SCAN+rVV10", "starting_structure": "a measured one from the Crystallography Open Database"}, "ground_state": {"method": "r²SCAN+rVV10", "program": "dft", "energy_above_hull_meV_per_atom": 380, "band_gap_eV": 3.65, "band_gap_with_spin_orbit_eV": 3.65, "magnetic_order": "none"}, "notes_on_the_results": {"notes": ["The remaining notes are on the crystal's structure and ground state.", "Its volume ends 6% smaller than in the measured structure from which it began. The calculation leaves out thermal and zero-point expansion."]}, "run_times": {"this_property": ["HSE06 single point with band energies, 2 runs (26 atoms, 18 k-points): 37 s (bands at 2 k-points) and 38 s (bands at 3 k-points) on 16 vCPUs (AMD EPYC).", "HSE06+SOC single point with band energies (26 atoms, 18 k-points, bands at 2 k-points): 9.5 min on 16 vCPUs (AMD EPYC).", "Together these used 2.9 vCPU-hours."]}}